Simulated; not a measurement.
{"formula": "AgGeSiP3", "space_group": "Cm", "property": "point defect", "of": {"defect": "Sr on Ag's site"}, "method": {"name": "r²SCAN supercell at one k-point, searched from several starting structures in PBEsol, corrected for its size, and set against HSE06's band edges", "program": "VASP 6.6.1, with our DFT code for the band edges and the permittivity, and pydefect 0.10.1 for the correction", "known_error": "Twenty donors' levels were 0.15 eV from measured ones on average, but the seven deeper than 0.1 eV were 0.4 off and the worst 1.4; formation energies were 0.5 eV off for Schottky and Frenkel pairs, nearly all in halides, and a like calculation of neutral oxygen vacancies was 0.8 eV off; those tests had no host whose gap r²SCAN closes."}, "notes": ["Charges from +1 to −1 were calculated, in a supercell of 54 atoms whose images lie 11.3 Å apart. There, at one mean-value k-point, away from Γ, VASP relaxed eleven defect structures with PBEsol, and then, with r²SCAN, the best at each charge that the defect held. A relaxation stops, often at its first step in the second functional, once it is predicted to gain under 4 meV more in the first or 8 meV in the second, and that gain is counted. One that runs out of steps may have up to 50 meV left. The size correction (after Kumagai and Oba) uses a static permittivity of 12.0 to 12.7 by axis, from our DFT code's perturbation theory with r²SCAN. That functional gives this crystal next to no gap, so the permittivity is a rough one, from a coarse k-mesh that avoids the points of high symmetry, and with the response to a field in HSE06."], "caution": "Some of these results are doubtful; see the notes after them.", "values": {"host_band_gap_eV": 0.31, "stable_charges": [1, -1], "further_charges_may_be_stable": true, "transition_levels": [{"charges": "+1/-1", "above_valence_band_eV": 0.1, "below_conduction_band_eV": 0.22}], "formation_energy_with_fermi_level_at_valence_band_top_eV": {"+1": 2.52, "-1": 2.71}, "formation_energy_with_fermi_level_in_mid_gap_eV": 2.56, "growth_for_these_energies": {"favours_the_defect": "most", "chemical_potentials_from_elements_at_0_K_eV": {"Sr": -3.09, "Ag": -0.06}, "in_equilibrium_with": ["the phases into which the crystal would decompose, in its place", "solid SiP₂ from the Materials Project", "solid Ag₃Ge₅P₆ from the Materials Project", "solid Ag₃GeP₇ (structure by analogy)", "solid AgSi₂P₃ from our own calculations", "solid Sr₃Si₈P₁₄ (structure by analogy)"]}}, "structure": {"cell": {"a": 12.743, "b": 3.753, "c": 5.608, "beta": 115.89}, "sites": [["Ag", "2a", 0, 0, 0], ["Ge", "2a", 0.3336, 0, 0.3368], ["Si", "2a", 0.6635, 0, 0.665], ["P", "2a", 0.1735, 0, 0.9139], ["P", "2a", 0.5033, 0, 0.2928], ["P", "2a", 0.8218, 0, 0.5803]], "relaxed_in": "r²SCAN", "starting_structure": "a calculated one from the Open Quantum Materials Database"}, "ground_state": {"method": "r²SCAN", "program": "our DFT code", "energy_above_hull_meV_per_atom": 22, "magnetic_order": "none"}, "notes_on_the_results": {"notes": ["Aligned by the mean electrostatic potential, HSE06's valence-band top lies 0.24 eV below r²SCAN's, and its conduction-band bottom 0.15 eV above r²SCAN's, whose bands overlap by 0.08 eV with the supercell's settings. Since its bands meet or nearly do, r²SCAN's edges needn't be the same states as HSE06's, so whatever rests on them is rough. Unless it is said below, a deep level stays put while those edges move, so its depth changes by that edge's shift.", "The level (+1/−1) takes more than one electron at once, but there the charge 0 lies 0.05 eV higher by a hydrogen-like estimate, so near that a negative U isn't shown.", "At a charge of +1, it has 4 P at 2.80 to 2.89 Å, where Ag had 4 P at 2.46 to 2.48 Å, and lies 0.7 Å off the site, and one P atom has moved 1.0 Å away from the defect's site. At a charge of −1, it has 5 P at 2.83 to 3.42 Å, 1 Ge at 3.17 Å, 1 Ag at 3.29 Å and 1 Si at 3.38 Å, where Ag had 4 P at 2.46 to 2.48 Å, and lies 1.1 Å off the site, and one P atom has moved 1.5 Å away from the defect's site.", "These energies put the crystal 22 meV per atom above its competing phases of other formulas, which is within the functional's error, so it is taken as level with them, which narrows the chemical potentials' range or fixes them.", "The supercell's shape and volume were held, and the strain around this Sr reaches its images, so the formation energies may be too high or too low.", "The level (+1/−1) lies so near the valence-band top that the charge +1 may not be stable. This Sr has its usual valence at a charge of +1, so at −1 the last electrons may be trapped on the host's atoms beside it. Only the nearest neighbours are listed, so longer bonds may be left out.", "The remaining notes are on the crystal's structure and ground state.", "The ground state's bands, in r²SCAN, touch or overlap only slightly, and that functional can close a real gap."]}, "run_times": {"this_property": ["Our DFT code, r²SCAN single point (6 atoms, 72 k-points): 7 s on 4 vCPUs (Intel Xeon Platinum 8375C).", "Our DFT code, HSE06 single point with band energies, 2 runs (6 atoms, 135 k-points): 49 s (bands at 5 k-points) and 71 s (bands at 4 k-points) on 16 vCPUs (AMD EPYC).", "Our DFT code, r²SCAN single point with band energies (6 atoms, 144 k-points, bands at 4 k-points): 8 s on 4 vCPUs (Intel Xeon 6975P-C).", "Our DFT code, r²SCAN DFPT permittivity and Born charges with their ground state (6 atoms, 72 k-points): 14 s on one H100 GPU.", "Our DFT code, HSE06 DFPT permittivity and Born charges with their ground state (6 atoms, 72 k-points): 8.4 min on 16 vCPUs (Intel Xeon 6975P-C).", "Our DFT code, r²SCAN DFPT Γ-point phonons with their ground state (6 atoms, 72 k-points): 19 min on 4 vCPUs (Intel Xeon Platinum 8259CL).", "pydefect, finite-size charge corrections, 10 runs: 2 to 4 s each on 4 vCPUs (AMD EPYC), summing to 26 s.", "Its runs, timed or not, include those on the perfect crystal, and any on an element, but not those behind its hull of competing phases."]}}